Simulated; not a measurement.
{"formula": "K2LiNp2S6", "space_group": "C2/m", "property": "refractive index and optical absorption", "method": {"name": "r²SCAN+rVV10 by independent particles, moved to HSE06's gap, without excitons, local fields, phonons or spin–orbit coupling", "program": "dft", "known_error": "We have no test on magnets, and in our tests on 54 other crystals with direct gaps over 1.2 eV, it missed the refractive index measured below the gap by 3% on average."}, "notes": ["In a magnet one shift for all transitions is crude, and those within an ion's own shell, which colour many such crystals, are missing. Its magnetic order, with its orbitals, has less symmetry than the given structure, and so adds to any difference between polarisations. Domains, or warmth, would average that part out. With Np, spin–orbit coupling could lower the edge by anything from almost nothing to about 1.2 eV, and no value from this spectrum is corrected for that. If p, d or f levels of Np form a band edge, spin–orbit coupling mixes them, which can brighten a weak or forbidden transition, though not one that parity forbids, and can shrink the spread between polarisations. r²SCAN+rVV10 misplaces the f levels of Np, so the transitions from or to them are unreliable.", "Spin–orbit coupling, which is left out, splits a partly filled f shell, and may change the gap and this spectrum markedly.", "The onsets share the error of HSE06's gap. We have no test on such magnets, and in our tests on four magnetic dioxides of actinides HSE06 missed the measured gap by 0.3 eV on average.", "The remaining notes are on the crystal's structure and ground state.", "A partly filled 5f shell has several states in r²SCAN, and a calculation can end in one that is up to 0.1 eV per atom above the lowest, with another gap and another ranking of the magnetic orders.", "The ground state's moments on neptunium are the spins alone, without the orbital moments that spin–orbit coupling brings. The real moments on neptunium, and their order, may be quite different, or they may vanish.", "r²SCAN puts the filled 5f levels of neptunium too high and the empty ones too low, so the real gap may be much wider than r²SCAN's.", "r²SCAN+rVV10 can choose the wrong magnetic order, or give one to a crystal that really has none."], "caution": "Some of these results are doubtful; see the notes after them.", "structure": {"cell": {"a": 6.897, "b": 11.823, "c": 7.586, "beta": 106.3}, "sites": [["K", "4g", 0, 0.158, 0], ["Li", "2c", 0, 0, 0.5], ["Np", "4h", 0, 0.333, 0.5], ["S", "4i", 0.2856, 0, 0.31], ["S", "8j", 0.2338, 0.1758, 0.6968]], "relaxed_in": "r²SCAN+rVV10", "starting_structure": "a calculated one from the Alexandria database"}, "values": {"refractive_index_at_long_wavelengths": 2.7, "electronic_permittivity": 7.29, "refractive_index_at_589_nm": 2.57, "refractive_index_at_589_nm_by_polarisation": {"at 18° from c": 2.38, "at 27° from b": 2.53, "at 21° from a": 2.78}, "birefringence_at_long_wavelengths": 1.07, "birefringence_at_589_nm": 0.397, "abbe_number": null, "onset_of_direct_absorption_at_1_per_μm_eV": 0.99, "onset_above_band_gap_eV": 0.02, "onset_of_direct_absorption_at_10_per_μm_eV": 1.01, "direct_absorption_at_589_nm_per_μm": 4.0, "efficiency_of_an_ideal_solar_cell_0.5_μm_thick_by_direct_absorption_percent": 30.5}, "ground_state": {"method": "r²SCAN+rVV10", "program": "dft", "energy_above_hull_meV_per_atom": 77, "magnetic_order": "antiferromagnetic"}, "notes_on_the_results": {"notes": ["Every transition is moved up by 0.36 eV, which makes the least direct gap 0.99 eV, as in HSE06. That is also its band gap, to within 0.02 eV.", "The transition across r²SCAN+rVV10's least direct gap is weak: its Kane energy 2|p|²/m is 0.32 eV, as a mean over polarisations. The first transition at that point whose mean Kane energy is 1 eV or more lies 2.92 eV higher. But absorption is strong just above that gap, so the transition across the least direct gap doesn't describe the edge.", "Some polarisation reaches 1 per μm at 0.99 eV, and at 2.10 eV all of them do, a spread of 1.11 eV. The first polarisation lies at 15° from b and the last at 9° from c, 87° apart.", "Up to 8 eV, the mean ε₂, smoothed by 0.1 eV, has peaks of 5.9 at 1.1 eV, 4.0 at 1.5 eV, 4.4 at 4.5 eV and 4.0 at 5.5 eV.", "Light of 589 nm lies above the direct gap, so the index there is the real part of a complex one, which we haven't tested and which can change fast with the wavelength. The mean index rises by 0.3474 from 656 to 486 nm, for an Abbe number of 4.6, which doesn't count, since the crystal absorbs at or near those wavelengths.", "Sunlight (AM1.5G) offers 49.9 mA/cm² above the band gap of 0.97 eV, of which a film 500 nm thick on a mirror, with no reflection at its front, absorbs 48.7. With only the radiative loss of a perfect absorber with that gap, a film's efficiency would be 30.5%."]}, "run_times": {"this_property": ["HSE06 single point with band energies, 2 runs (22 atoms, 18 k-points, bands at 9 k-points, spin-polarised): 9.2 to 28 min each on 32 vCPUs.", "PBEsol+U single point, 2 runs (22 atoms, 6 k-points, spin-polarised): 21 to 97 s each on 4 vCPUs.", "PBEsol+U search for the lowest filling of the orbitals (22 atoms, 6 k-points, spin-polarised, light settings): 6.3 min on 4 vCPUs (Intel Xeon).", "r²SCAN+rVV10 single point with independent-particle optics, with its SCF unconverged, 2 runs (22 atoms, 80 k-points, 154 empty bands, spin-polarised): 2.8 to 4.8 min each on 16 vCPUs (AMD EPYC).", "r²SCAN+rVV10 single point with independent-particle optics (22 atoms, 80 k-points, 154 empty bands, k·p interpolation between the k-points, spin-polarised): 37 min on 32 vCPUs (Intel Xeon).", "r²SCAN+rVV10 single point with independent-particle optics (22 atoms, 80 k-points, 1 k-point for the optics, 82 empty bands, spin-polarised): 12 min on 16 vCPUs (Intel Xeon).", "Together these used 46 vCPU-hours."]}}